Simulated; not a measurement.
{"formula": "BaSrW2O8", "space_group": "I-4m2", "property": "relaxed structure and formation energy", "method": {"name": "r²SCAN", "program": "dft", "known_error": "On oxides and halides in our tests, it missed measured formation enthalpies by 0.07 eV per atom and volumes by 1% on average. Its competing phases and elements may have used any of our builds. Put on one zero, their energies agreed within 0.13 meV per atom in nine of ten, but about one magnetic run in fifty ended in another state."}, "notes": ["A learned potential took the relaxation's first steps, and DFT finished it. No distortion of lower symmetry was looked for, except any that an order of spins or orbitals brings, so the crystal may be unstable against one.", "The values with spin–orbit coupling rest on a further run, with no atom moved. All the others leave it out.", "The hull is built from a list of measured and predicted phases of these elements, in the same method. Most of those were relaxed by a learned potential and then loosely by DFT, which in a few left the potential's cell as it was.", "In our tests the cohesive energies of 22 transition metals missed by 0.4 eV per atom on average, and a compound carries its elements' errors in proportion.", "A label such as W1 counts that element's sites, in the structure's order.", "The formation energy is relative to bcc Ba, fcc Sr (ferromagnetic in r²SCAN, unlike the real metal; the moments lower that metal by about 8 meV per Sr atom), bcc W and O₂ molecules.", "Our list of phases has no other structure of this formula, so none was compared.", "In a wide-gap oxide of Ti, V, Nb, Ta, Mo or W, the gap in r²SCAN is typically 0 to 15% below the measured edge of absorption, by our tests."], "values": {"formation_energy_eV_per_atom": -2.824, "energy_above_hull_meV_per_atom": 58, "cohesive_energy_eV_per_atom": 6.37, "band_gap_eV": 5.04, "gap_is_direct": false, "least_direct_gap_eV": 5.06, "density_g_per_cm3": 5.5, "volume_Å3_per_atom": 18.14, "magnetic_order": "none", "formation_energy_with_spin_orbit_eV_per_atom": -2.816, "band_gap_with_spin_orbit_eV": 5.03, "least_direct_gap_with_spin_orbit_eV": 5.05, "dimensions_of_bonding": 3, "is_polar": false, "nearest_neighbours_Å": {"W–O": 1.78, "Sr–O": 2.6, "Ba–O": 2.63}, "neighbours": {"Ba": "8 O (4 at 2.63 and 4 at 2.83 Å) [distorted BaO₈ triangular dodecahedron]", "Sr": "8 O (4 at 2.60 and 4 at 2.77 Å) [distorted SrO₈ triangular dodecahedron]", "W1": "4 O at 1.78 Å [WO₄ tetrahedron]", "W2": "4 O at 1.78 Å [WO₄ tetrahedron, angles 102 to 113°]", "O1": "1 W at 1.78 Å, 1 Sr at 2.60 Å and 1 Ba at 2.83 Å", "O2": "1 W at 1.78 Å, 1 Ba at 2.63 Å and 1 Sr at 2.77 Å"}, "shortest_distances_of_other_pairs_Å": {"Ba–W": 3.51, "Sr–W": 3.51}, "lowest_mixture_of_other_formulas": [{"formula": "BaWO4", "space_group": "I4_1/a", "share_of_atoms": 0.5, "formation_energy_eV_per_atom": -2.875, "structure_is_from": "the Materials Project"}, {"formula": "SrWO4", "space_group": "I4_1/a", "share_of_atoms": 0.5, "formation_energy_eV_per_atom": -2.89, "structure_is_from": "the Materials Project"}], "energy_above_that_mixture_meV_per_atom": 58}, "structure": {"cell": {"a": 7.871, "c": 7.028}, "sites": [["Ba", "2a", 0, 0, 0], ["Sr", "2c", 0, 0.5, 0.25], ["W", "2b", 0, 0, 0.5], ["W", "2d", 0, 0.5, 0.75], ["O", "8i", 0.181, 0, 0.6524], ["O", "8i", 0.3242, 0, 0.0914]], "relaxed_in": "r²SCAN", "before_relaxation": {"source": "a calculated one from the Alexandria database", "space_group": "I-4m2", "cell": {"a": 7.99, "c": 7.143}, "sites": [["Ba", "2a", 0, 0, 0], ["Sr", "2c", 0, 0.5, 0.25], ["W", "2b", 0, 0, 0.5], ["W", "2d", 0, 0.5, 0.75], ["O", "8i", 0.1819, 0, 0.6537], ["O", "8i", 0.3233, 0, 0.0902]]}}, "notes_on_the_results": {"notes": ["Through its 8 O, Ba shares edges with 4 Sr and 2 W, and corners with 4 W. Through its 8 O, Sr shares edges with 4 Ba and 2 W, and corners with 4 W. Through its 4 O, W1 shares edges with 2 Ba, and corners with 4 Sr. Through its 4 O, W2 shares edges with 2 Sr, and corners with 4 Ba.", "No moments survive from a start with parallel spins.", "The band gap is indirect, from the zone-boundary point k = (0.5, 0, 0.5) to Γ. The least direct gap lies at Γ. Here k is in the reciprocal axes of the conventional cell."]}, "run_times": {"relaxation_and_ground_state": ["The learned potential PET-MAD, first guess at the structure, which DFT may not use (12 atoms): 14 s on 4 vCPUs (AMD EPYC).", "r²SCAN single point, 3 runs (12 atoms): from 7 s (3×3×3 k-mesh) to 16 s (192 k-points) on 4 vCPUs (AMD EPYC), summing to 35 s.", "r²SCAN relaxation (12 atoms, 45 k-points, 4 steps): 11 s on 4 vCPUs (AMD EPYC).", "r²SCAN single point with band energies, 2 runs (12 atoms, 45 k-points): 11 s (bands at 8 k-points) and 17 s (bands at 37 k-points) on 4 vCPUs (AMD EPYC).", "r²SCAN+SOC single point with band energies (12 atoms, 3×3×3 k-mesh, bands at 9 k-points): 22 s on 4 vCPUs (AMD EPYC).", "Together these used 7.3 vCPU-minutes."]}}